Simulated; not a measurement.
{"formula": "CaZnGe", "space_group": "P6_3/mmc", "property": "plasma frequency and Fermi velocity", "method": {"name": "r²SCAN", "program": "The DFT code and BoltzTraP2 26.3.1", "known_error": "In our tests on 28 metals, its plasma frequencies missed the measured ones by 13% in the median and were mostly too high, most of all in the magnets Fe and FeSn, at 1.7 and 2.6 times the measured."}, "notes": ["BoltzTraP2 interpolated the bands from 208 irreducible k-points. The sums over the Fermi surface are at 300 K, without spin–orbit coupling. The plasma frequency is Drude's, unscreened. All electrons are taken to have one mean free path λ, which isn't calculated. Correlations that make electrons heavier are left out.", "The remaining notes are on the crystal's structure and ground state.", "A crystal with this formula and space group has been made, but this one began from another, predicted structure, and needn't have the same arrangement of atoms."], "values": {"plasma_frequency_eV": 2.53, "rms_fermi_velocity_1e5_m_per_s": 4.82, "resistivity_times_mean_free_path_1e-16_ohm_m2": 40.5, "lowest_plasma_frequency_eV": 2.23, "highest_plasma_frequency_eV": 2.66, "resistivity_times_mean_free_path_along_best_axis_1e-16_ohm_m2": 39.4, "resistivity_times_mean_free_path_along_worst_axis_1e-16_ohm_m2": 43.0}, "structure": {"cell": {"a": 4.222, "c": 17.044}, "sites": [["Ca", "2a", 0, 0, 0], ["Ca", "2b", 0, 0, 0.25], ["Zn", "4f", "1/3", "2/3", 0.1254], ["Ge", "4f", "1/3", "2/3", 0.6224]], "relaxed_in": "r²SCAN", "starting_structure": "a calculated one from the Alexandria database"}, "ground_state": {"method": "r²SCAN", "program": "dft", "energy_above_hull_meV_per_atom": 28, "magnetic_order": "none"}, "notes_on_the_results": {"notes": ["The plasma frequency is 2.66 eV in the ab plane and 2.23 along c, with a root mean square of 2.53. On their own k-mesh, these sums have 0.23 states per eV and atom at the Fermi level.", "The resistivity times λ is 39.4 × 10⁻¹⁶ Ω m² in the ab plane and 43.0 along c, with a harmonic mean of 40.5.", "The remaining notes are on the crystal's structure and ground state.", "The crystal lies 28 meV per atom above another structure of this formula, one from the Materials Project in space group P6_3/mmc too but with its atoms arranged differently."]}, "run_times": {"this_property": ["r²SCAN single point with band energies (12 atoms, 300 k-points, bands at 32 k-points): 36 s on 4 vCPUs (Intel Xeon).", "r²SCAN single point with band energies, 4 runs (12 atoms, 300 k-points): from 18 s (bands at 208 k-points) to 44 s (bands at 320 k-points) on 16 vCPUs (Intel Xeon), summing to 1.9 min.", "BoltzTraP2, band interpolation and Boltzmann transport, 3 runs (12 atoms, 10 bands): from 3 s (208 irreducible k-points) to 7 s (90 irreducible k-points) on 4 vCPUs (AMD EPYC), summing to 16 s.", "Together these used 33 vCPU-minutes."]}}